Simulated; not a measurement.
{"formula": "Cu4SbP10", "space_group": "R3m", "property": "relaxed structure and formation energy", "method": {"name": "r²SCAN", "program": "dft", "known_error": "On compounds other than oxides and halides in our tests, it missed measured formation enthalpies by 0.06 eV per atom and volumes by 1.6% on average. Its competing phases and elements may have used any of our builds. Put on one zero, their energies agreed within 0.13 meV per atom in nine of ten, but about one magnetic run in fifty ended in another state."}, "notes": ["The values with spin–orbit coupling rest on a further run, with no atom moved. All the others leave it out.", "The hull is built from a list of measured and predicted phases of these elements, in the same method. Most of those were relaxed by a learned potential and then loosely by DFT, which in a few left the potential's cell as it was.", "In our tests the cohesive energies of 22 transition metals missed by 0.4 eV per atom on average, and a compound carries its elements' errors in proportion.", "The states at the Fermi level are averaged over about 0.1 eV.", "A label such as Cu1 counts that element's sites, in the structure's order.", "The formation energy is relative to fcc Cu, rhombohedral Sb and black P (measured enthalpies usually start from red P or else from white P, which lies higher).", "Our list of phases has no other structure of this formula, so none was compared."], "structure": {"cell": {"a": 7.277, "c": 17.674}, "sites": [["Cu", "3a", 0, 0, 0], ["Cu", "9b", 0.1668, 0.8332, 0.4627], ["Sb", "3a", 0, 0, 0.564], ["P", "3a", 0, 0, 0.1271], ["P", "9b", 0.1618, 0.8382, 0.3354], ["P", "9b", 0.1692, 0.8308, 0.9584], ["P", "9b", 0.1703, 0.8297, 0.835]], "relaxed_in": "r²SCAN", "before_relaxation": {"source": "a calculated one, made by putting other elements into a structure from the Materials Project or the Crystallography Open Database and relaxing it with the learned potential PET-OMat", "space_group": "R3m", "cell": {"a": 7.31, "c": 17.895}, "sites": [["Cu", "3a", 0, 0, 0], ["Cu", "9b", 0.1642, 0.8358, 0.4628], ["Sb", "3a", 0, 0, 0.5786], ["P", "3a", 0, 0, 0.1267], ["P", "9b", 0.1584, 0.8416, 0.3361], ["P", "9b", 0.1682, 0.8318, 0.9566], ["P", "9b", 0.1711, 0.8289, 0.8347]]}}, "values": {"formation_energy_eV_per_atom": -0.127, "energy_above_hull_meV_per_atom": 25, "cohesive_energy_eV_per_atom": 3.59, "band_gap_eV": 0.0, "states_at_fermi_level_per_eV_per_atom": 0.2, "unenhanced_sommerfeld_coefficient_mJ_per_K2_per_mol_of_atoms": 0.46, "density_g_per_cm3": 4.21, "volume_Å3_per_atom": 18.01, "magnetic_order": "none", "formation_energy_with_spin_orbit_eV_per_atom": -0.127, "band_gap_with_spin_orbit_eV": 0.0, "states_at_fermi_level_with_spin_orbit_per_eV_per_atom": 0.2, "dimensions_of_bonding": 3, "is_polar": true, "nearest_neighbours_Å": {"P–P": 2.18, "Cu–P": 2.23, "Cu–Sb": 2.76}, "neighbours": {"Cu1": "4 P (1 at 2.25 and 3 at 2.26 Å) [CuP₄ tetrahedron]", "Cu2": "3 P (2 at 2.23 and 1 at 2.25 Å) and 1 Sb at 2.76 Å [CuP₃Sb tetrahedron, angles 99 to 129°]", "Sb": "3 Cu at 2.76 Å and 3 P at 2.85 Å", "P1 and P3": "3 P at 2.18 to 2.19 Å and 1 Cu at 2.25 to 2.26 Å", "P2": "2 P at 2.19 Å, 1 Cu at 2.25 Å and 1 Sb at 2.85 Å", "P4": "2 P at 2.18 Å and 2 Cu at 2.23 Å"}, "shortest_distances_of_other_pairs_Å": {"Cu–Cu": 3.64}, "lowest_mixture_of_other_formulas": [{"formula": "CuP2", "space_group": "P2_1/c", "share_of_atoms": 0.533, "formation_energy_eV_per_atom": -0.169, "structure_is_from": "the Materials Project"}, {"formula": "Cu2P7", "space_group": "C2/m", "share_of_atoms": 0.4, "formation_energy_eV_per_atom": -0.154, "structure_is_from": "the Materials Project"}, {"formula": "Sb", "share_of_atoms": 0.067}], "energy_above_that_mixture_meV_per_atom": 25}, "notes_on_the_results": {"notes": ["DFT reaches this structure both by itself and after a learned potential has taken the relaxation's first steps. No distortion of lower symmetry was looked for, except any that an order of spins or orbitals brings, so the crystal may be unstable against one.", "Through its 4 P, Cu1 shares no corner. Through its 3 P, Cu2 shares corners with 2 Cu (Cu–P–Cu 109°) and 1 Sb. Through its 3 P, Sb shares corners with 3 Cu.", "No moments survive from a start with parallel spins."]}, "run_times": {"relaxation_and_ground_state": ["The learned potential PET-MAD, first guess at the structure, which DFT may not use (15 atoms): 9 s on 4 vCPUs (AMD EPYC).", "r²SCAN single point, 5 runs (15 atoms): from 13 s (5×5×5 k-mesh, spin-polarised, light settings) to 35 s (50 k-points, spin-polarised) on 4 vCPUs, summing to 1.9 min.", "r²SCAN relaxation, 2 runs (15 atoms): 15 s (4×4×4 k-mesh, 5 steps) and 51 s (5×5×5 k-mesh, 7 steps) on 4 vCPUs (Intel Xeon).", "r²SCAN single point with band energies (15 atoms, 6×6×6 k-mesh, bands at 101 k-points): 42 s on 4 vCPUs (Intel Xeon 6975P-C).", "r²SCAN single point with density of states (15 atoms, 4×4×4 k-mesh, 8×8×8 k-mesh for the density of states): 28 s on 4 vCPUs (Intel Xeon 6975P-C).", "r²SCAN+SOC single point with density of states (15 atoms, 4×4×4 k-mesh, 8×8×8 k-mesh for the density of states): 25 s on 16 vCPUs (AMD EPYC).", "Together these used 24 vCPU-minutes."]}}